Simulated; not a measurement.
{"material": "amorphous Si₆₆B₂₇Ba₇ oxynitride with 19% N", "nominal_atomic_percent": {"B": 10.23, "Ba": 2.65, "N": 11.8, "O": 50.31, "Si": 25.01}, "how_its_cells_were_made": "The learned potential PET-MAD-S 1.6 cooled 6 melts of about 100 atoms (starting temperature 3900 to 4500 K) at 110 to 120 K/ps, with its pressure corrected to DFT's, to 45% of their starting temperature, and then to 300 K in a few ps. VASP, in r²SCAN+rVV10 without spin, then relaxed each glass's atoms and volume at 0 K. Springs kept the hot anions from pairing. So fast a quench leaves more disorder than a real glass has, and the composition may really crystallise or unmix.", "caution": "Some of these results are doubtful; see the notes after them.", "cell": "Number 5 of 6. One cell's values scatter about the glass's.", "atoms_in_the_cell": {"B": 10, "Ba": 2, "N": 12, "O": 51, "Si": 26}, "structure": {"method": "A learned potential's quench, last relaxed in r²SCAN+rVV10 by our DFT code.", "cubic_cell_side_angstrom": 11.219, "positions_angstrom": {"B": [[0.91, 4.61, 9.53], [8.7, 7.49, 8.46], [6.48, 0.66, 9.65], [4.52, 4.66, 7.85], [6.44, 4.98, 4.65], [4.88, 8.1, 1.65], [6.34, 7.89, 8.9], [8.47, 5.44, 5.7], [10.29, 3.44, 5.8], [10.19, 10.95, 5.11]], "Ba": [[8.9, 3.38, 8.46], [4.81, 10.74, 6.97]], "N": [[3.21, 8.53, 6.7], [7.65, 8.52, 8.85], [4.76, 3.47, 8.29], [6.99, 10.73, 10.59], [0.19, 3.56, 4.83], [4.2, 5.82, 7.17], [0.58, 3.57, 8.85], [1.97, 8.89, 4.06], [6.84, 11.0, 2.43], [5.08, 5.42, 4.48], [8.66, 6.16, 8.91], [4.85, 2.9, 10.97]], "O": [[3.18, 7.25, 9.24], [7.06, 0.11, 8.35], [2.96, 3.97, 5.4], [3.04, 5.64, 2.89], [8.66, 6.71, 5.21], [9.53, 3.83, 2.7], [7.34, 3.05, 1.28], [0.74, 7.05, 8.31], [10.02, 2.4, 6.52], [2.72, 1.92, 9.18], [6.09, 6.72, 9.55], [5.28, 6.84, 2.03], [9.46, 10.61, 9.04], [0.11, 10.76, 4.36], [7.12, 4.44, 10.34], [1.72, 2.17, 6.72], [9.51, 4.64, 5.99], [10.29, 8.49, 3.94], [3.57, 8.5, 1.86], [0.49, 9.28, 1.92], [5.72, 8.99, 1.08], [7.93, 2.06, 3.63], [7.12, 4.56, 3.51], [7.12, 1.94, 10.03], [0.3, 0.93, 8.54], [2.53, 6.47, 5.18], [2.62, 10.99, 2.48], [4.59, 1.21, 3.32], [7.15, 5.01, 5.83], [2.17, 1.82, 4.15], [8.52, 7.11, 2.68], [10.69, 5.95, 3.69], [9.63, 8.01, 7.56], [5.06, 0.86, 9.33], [1.2, 8.29, 10.7], [10.2, 7.5, 0.62], [2.79, 4.61, 0.58], [4.54, 9.85, 3.84], [0.85, 4.26, 2.27], [2.96, 2.28, 1.64], [4.93, 4.16, 2.02], [5.29, 8.37, 8.15], [10.14, 10.94, 6.46], [7.76, 6.63, 0.32], [8.33, 9.19, 1.05], [0.55, 7.99, 5.96], [9.03, 11.02, 4.37], [1.27, 6.75, 1.5], [0.45, 9.61, 8.05], [6.45, 0.2, 4.8], [1.19, 5.66, 10.23]], "Si": [[6.58, 3.08, 11.05], [4.3, 2.31, 9.42], [1.34, 2.16, 8.31], [1.93, 5.34, 1.77], [4.65, 5.55, 2.81], [0.39, 9.35, 3.58], [6.96, 10.06, 0.94], [1.72, 2.91, 5.27], [2.14, 8.01, 5.54], [3.02, 1.29, 2.89], [9.56, 7.07, 3.91], [7.96, 3.4, 2.74], [10.91, 4.37, 3.4], [3.68, 5.42, 5.52], [3.87, 3.46, 0.99], [7.75, 0.48, 3.77], [1.63, 7.16, 9.63], [10.68, 10.88, 8.0], [5.5, 11.11, 3.49], [11.21, 8.17, 7.45], [3.91, 7.49, 7.78], [7.89, 10.18, 9.21], [7.48, 6.0, 10.08], [8.68, 7.62, 1.16], [0.47, 8.01, 0.91], [3.13, 9.53, 3.02]]}}, "density": {"method": "The volume that VASP's r²SCAN+rVV10 gave after the learned potential's quench.", "known_error": "It was 4% from the measured density (root mean square) in 45 oxide glasses and dense films.", "g_per_cm3": 2.47}, "thermal_conductivity": {"method": "Calculated by the harmonic theory of Allen and Feldman, in r²SCAN+rVV10 without spin, by our plane-wave PAW DFT code. That relaxed the cell's atoms again at its volume, to 0.003 eV/Å, and found its force constants by perturbation theory, at 500 eV and Γ. They were interpolated to 4×4×4 wavevectors, with the long-ranged forces of the Born charges. A mode's diffusivity sums its couplings to the others by the heat flux, and we gave that sum's delta function a Gaussian's standard deviation of 1.6 meV, which is four spacings of the lower half of the modes. The modes have Bose–Einstein statistics, and the structure is frozen at every temperature. Anharmonicity, the long free paths of sound waves, any electrons' heat and a film's interfaces are left out.", "known_error": "It usually reads low, and it failed its check on films. For about 55 bulk oxide glasses at room temperature, it gave a median 0.8 of the measured value, and 0.65 to 1.1 for eight in ten. About a quarter of those were measured as diffusivities, which we multiplied by our own heat capacities. For 19 oxide and nitride films the median was 0.8 too, but that range was 0.5 to 1.6, and it predicted the changes between one laboratory's films no better than assuming none. In–Zn and In–Ga–Zn oxides read 0.45 to 0.75, and no oxide of Hf or Zr could be checked. Other temperatures are nearly unchecked, and the cold values can be much lower still, as Si₃N₄'s was at 100 K.", "at_300_k_w_per_m_k": 0.905, "along_x_y_and_z_at_300_k_w_per_m_k": [1.05, 0.939, 0.721], "by_temperature_w_per_m_k": {"100 K": 0.435, "150 K": 0.615, "200 K": 0.742, "250 K": 0.835, "300 K": 0.905, "400 K": 1.0, "500 K": 1.06, "600 K": 1.1}}, "dielectric_response": {"method": "Perturbation theory in r²SCAN+rVV10 by our DFT code, on a shifted 2×2×2 mesh, with the ions' part from the harmonic modes at Γ. One soft mode can dominate that part in a cell.", "known_error": "These weren't themselves checked against measurements. In 356 oxide cells both constants were a median 2% above those of a method in VASP, whose static constant erred by about 25% against measured oxides. That one was 1.6 to 1.8 times too high for five of nine films with much La or Zr, and only 0.4 to 0.6 of the four highest measured constants, those of Nb₂O₅, SrTa₂O₆, LaLuO₃ and a bismuth borate.", "electronic_dielectric_constant": 2.45, "static_dielectric_constant": 4.97, "mean_born_charges_e": {"B": 2.05, "Ba": 2.58, "N": -1.97, "O": -1.7, "Si": 3.25}}, "notes_on_the_results": {"caution": ["In this cell, as last relaxed in r²SCAN+rVV10 by our DFT code, boron has only two neighbours within 2 Å at 2 of 10 sites. The learned potential's fast quench often leaves such atoms, which a real glass needn't have. In r²SCAN+rVV10, cells with them typically have a harmonic mode at 1,800 to 2,100 cm⁻¹, which cells without them lack."]}, "run_times": ["r²SCAN+rVV10 relaxation, perturbation theory with a field and Allen–Feldman sums in our DFT code (101 atoms): 455 s on 16 vCPUs (AMD EPYC)."]}